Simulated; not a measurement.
{"formula": "Sc3IrCu", "space_group": "Cmcm", "property": "relaxed structure and formation energy", "method": {"name": "r²SCAN", "program": "dft", "known_error": "On alloys and other crystals with few anions or none in our tests, it missed measured formation enthalpies by 0.05 eV per atom and volumes by 1.5% on average. Its competing phases and elements may have used any of our builds. Put on one zero, their energies agreed within 0.13 meV per atom in nine of ten, but about one magnetic run in fifty ended in another state."}, "notes": ["A learned potential took the relaxation's first steps, and DFT finished it. No distortion of lower symmetry was looked for, except any that an order of spins or orbitals brings, so the crystal may be unstable against one.", "The values with spin–orbit coupling rest on a further run, with no atom moved. All the others leave it out.", "The hull is built from a list of measured and predicted phases of these elements, in the same method. Most of those were relaxed by a learned potential and then loosely by DFT, which in a few left the potential's cell as it was.", "In our tests the cohesive energies of 22 transition metals missed by 0.4 eV per atom on average, and a compound carries its elements' errors in proportion.", "The states at the Fermi level are averaged over about 0.1 eV.", "A label such as Sc1 counts that element's sites, in the structure's order.", "The formation energy is relative to hcp Sc (ferromagnetic in r²SCAN, unlike the real metal; the moments lower that metal by about 40 meV per Sc atom), fcc Ir and fcc Cu.", "Our list of phases has no other structure of this formula, so none was compared."], "values": {"formation_energy_eV_per_atom": -0.582, "energy_above_hull_meV_per_atom": 57, "cohesive_energy_eV_per_atom": 5.2, "band_gap_eV": 0.0, "states_at_fermi_level_per_eV_per_atom": 0.66, "unenhanced_sommerfeld_coefficient_mJ_per_K2_per_mol_of_atoms": 1.56, "density_g_per_cm3": 6.94, "volume_Å3_per_atom": 18.69, "magnetic_order": "none", "formation_energy_with_spin_orbit_eV_per_atom": -0.577, "band_gap_with_spin_orbit_eV": 0.0, "states_at_fermi_level_with_spin_orbit_per_eV_per_atom": 0.65, "dimensions_of_bonding": 3, "is_polar": false, "nearest_neighbours_Å": {"Sc–Ir": 2.74, "Sc–Cu": 2.77}, "neighbours": {"Sc1": "2 Ir at 2.74 Å, 2 Cu at 2.77 Å and 9 Sc at 3.18 to 3.49 Å", "Sc2": "4 Cu (2 at 2.78 and 2 at 2.79 Å), 4 Ir at 2.82 Å and 6 Sc (2 at 3.18 and 4 at 3.22 Å)", "Sc3": "2 Ir at 2.75 Å, 2 Cu at 2.78 Å and 9 Sc at 3.18 to 3.48 Å", "Ir": "8 Sc (2 at 2.74, 2 at 2.75 and 4 at 2.82 Å) and 5 Cu (4 at 3.22 and 1 at 3.26 Å)", "Cu": "8 Sc (2 at 2.77, 4 at 2.78 and 2 at 2.79 Å) and 5 Ir (4 at 3.22 and 1 at 3.26 Å)"}, "lowest_mixture_of_other_formulas": [{"formula": "Sc11Ir4", "space_group": "Fm-3m", "share_of_atoms": 0.429, "formation_energy_eV_per_atom": -0.746, "structure_is_from": "the Materials Project"}, {"formula": "Sc3IrCu2", "space_group": "P-3m1", "share_of_atoms": 0.343, "formation_energy_eV_per_atom": -0.589, "structure_is_from": "Alexandria"}, {"formula": "Sc4IrCu3", "space_group": "R-3m", "share_of_atoms": 0.229, "formation_energy_eV_per_atom": -0.511, "structure_is_by_analogy": true}], "energy_above_that_mixture_meV_per_atom": 57}, "structure": {"cell": {"a": 4.56, "b": 17.98, "c": 4.56}, "sites": [["Sc", "4c", 0, 0.0734, 0.25], ["Sc", "4c", 0, 0.2502, 0.25], ["Sc", "4c", 0, 0.4273, 0.25], ["Ir", "4c", 0, 0.6578, 0.25], ["Cu", "4c", 0, 0.8392, 0.25]], "relaxed_in": "r²SCAN", "before_relaxation": {"source": "a calculated one from the Alexandria database", "space_group": "Cmcm", "cell": {"a": 4.599, "b": 17.913, "c": 4.595}, "sites": [["Sc", "4c", 0, 0.0723, 0.25], ["Sc", "4c", 0, 0.2502, 0.25], ["Sc", "4c", 0, 0.4284, 0.25], ["Ir", "4c", 0, 0.657, 0.25], ["Cu", "4c", 0, 0.8401, 0.25]]}}, "notes_on_the_results": {"notes": ["No lower state came from starting with parallel or opposed spins."]}, "run_times": {"relaxation_and_ground_state": ["The learned potential PET-MAD, first guess at the structure, which DFT may not use (10 atoms): 12 s on 4 vCPUs (AMD EPYC).", "r²SCAN single point, 10 runs (10 atoms): from 13 s (160 k-points, light settings) to 37 s (160 k-points, spin-polarised, light settings) on 4 vCPUs (AMD EPYC), summing to 4.4 min.", "r²SCAN single point, 2 runs (20 atoms, 80 k-points, spin-polarised, light settings): 20 to 23 s each on 16 vCPUs (AMD EPYC).", "r²SCAN relaxation (10 atoms, 216 k-points, 5 steps): 13 s on 16 vCPUs (AMD EPYC).", "r²SCAN single point with band energies (10 atoms, 280 k-points, bands at 220 k-points): 12 s on 16 vCPUs (AMD EPYC).", "r²SCAN single point with density of states (10 atoms, 100 k-points, 800-point k-mesh for the density of states): 10 s on 16 vCPUs (AMD EPYC).", "r²SCAN+SOC single point with density of states (10 atoms, 100 k-points, 800-point k-mesh for the density of states): 28 s on 16 vCPUs (AMD EPYC).", "Together these used 47 vCPU-minutes."]}}